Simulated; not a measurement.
{"formula": "AgMg2SnSe4", "space_group": "I-42m", "property": "Mössbauer parameters", "of": {"nucleus": "119Sn"}, "method": {"name": "r²SCAN+rVV10", "program": "dft", "known_error": "In our tests its isomer shifts missed 27 measured ones by 0.12 mm/s on average, and its splittings were typically a quarter off, and too large for tin(II)."}, "notes": ["The parameters are for atoms at rest. Velocities are for the γ ray of 23.87 keV. The splitting has the sign of eQVzz, for the excited level's tabulated quadrupole moment Q of −132 mb (Stone, IAEA, INDC(NDS)-0833, 2021).", "The hyperfine field rests on the calculated magnetic order, leaves out its orbital and dipolar parts, and isn't given as a value. At Sb in Pd₂MnSb it was 15% too large (Phys. Rev. C 13, OSTI 7362589).", "The isomer shift is against CaSnO₃ or SnO₂, from the density at the nucleus by a straight line that is fitted to the measured shifts of 27 sites. How well it ranks similar crystals hasn't been tested.", "Spin–orbit coupling is left out, which can move the gradients at and beside Sn. In our tests it moved some heavy elements' by next to nothing, and Bi's in Bi₂Se₃ by over half.", "The gradients are those of the magnetic state, whose order, uneven filling of the orbitals or slight distortion can give a site a gradient or an asymmetry that the structure's symmetry forbids."], "caution": "The crystal's structure or ground state is in some doubt; see the notes after the results.", "values": {"sites": {"Sn": {"isomer_shift_mm_per_s": 2.93, "quadrupole_splitting_mm_per_s": 0.23, "Vzz_1e21_V_per_m2": -2.77, "asymmetry": 0, "Vzz_axis": "along c", "contact_hyperfine_field_T": null}}}, "structure": {"cell": {"a": 6.078, "c": 12.046}, "sites": [["Ag", "2a", 0, 0, 0], ["Mg", "4d", 0, 0.5, 0.25], ["Sn", "2b", 0, 0, 0.5], ["Se", "8i", 0.2448, 0.2448, 0.1322]], "relaxed_in": "r²SCAN+rVV10", "starting_structure": "a calculated one from the Alexandria database"}, "ground_state": {"method": "r²SCAN+rVV10", "program": "dft", "energy_above_hull_meV_per_atom": 132, "magnetic_order": "ferromagnetic", "kind_of_order_is_decided_in_this_method": false}, "notes_on_the_results": {"notes": ["At Sn the calculation gives a contact hyperfine field of +345.3 T, counted as positive along the crystal's net spin moment.", "By Löwdin's projections, Sn's valence shell holds 1.65 s and 1.85 p electrons, of which the p orbital along the axis of Vzz holds 0.65 electrons, and the two across it 0.60 each on average. These counts move charge from anions to cations, so they compare only between sites with like neighbours, and to about 0.03 electron. In our tests an imbalance of under 0.2 electron followed the gradient poorly. In a few test crystals an s electron was worth about +3.6 mm/s of shift, and a p electron −0.4.", "The remaining notes are on the crystal's structure and ground state.", "The magnetic order is undecided, since the lowest states are too close to rank with confidence. DFT often gives a metal weak moments that the real one lacks, so this one's may not be real."]}, "run_times": {"this_property": ["r²SCAN+rVV10 single point with electric field gradients, 2 runs (8 atoms, spin-polarised): 65 s (864 k-points) and 2.2 min (2,025 k-points) on 16 vCPUs (AMD EPYC).", "r²SCAN+rVV10 single point (8 atoms, 392 k-points, spin-polarised): 37 s on 16 vCPUs (AMD EPYC).", "Together these used 62 vCPU-minutes."]}}